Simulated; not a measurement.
{"formula": "TiWB", "space_group": "Cmcm", "property": "relaxed structure and formation energy", "method": {"name": "r²SCAN", "program": "dft", "known_error": "On alloys and other crystals with few anions or none in our tests, it missed measured formation enthalpies by 0.05 eV per atom and volumes by 1.5% on average. Its competing phases and elements may have used one too. Put on one zero, their energies agreed within 0.13 meV per atom in nine of ten, but about one magnetic run in fifty ended in another state."}, "notes": ["A learned potential took the relaxation's first steps, and DFT finished it. No distortion of lower symmetry was looked for, except any that an order of spins or orbitals brings, so the crystal may be unstable against one.", "The values with spin–orbit coupling rest on a further run, with no atom moved. All the others leave it out.", "The hull is built from a list of measured and predicted phases of these elements, in the same method. Most of those were relaxed by a learned potential and then loosely by DFT, which in a few left the potential's cell as it was.", "In our tests the cohesive energies of 22 transition metals missed by 0.4 eV per atom on average, and a compound carries its elements' errors in proportion.", "The states at the Fermi level are averaged over about 0.1 eV.", "The formation energy is relative to ω-Ti (lower in r²SCAN than its usual form), bcc W and α-rhombohedral B.", "Our list of phases has no other structure of this formula, so none was compared."], "values": {"formation_energy_eV_per_atom": -0.608, "energy_above_hull_meV_per_atom": 7, "cohesive_energy_eV_per_atom": 6.89, "band_gap_eV": 0.0, "states_at_fermi_level_per_eV_per_atom": 0.45, "unenhanced_sommerfeld_coefficient_mJ_per_K2_per_mol_of_atoms": 1.06, "density_g_per_cm3": 10.95, "volume_Å3_per_atom": 12.26, "magnetic_order": "none", "formation_energy_with_spin_orbit_eV_per_atom": -0.6, "band_gap_with_spin_orbit_eV": 0.0, "states_at_fermi_level_with_spin_orbit_per_eV_per_atom": 0.47, "dimensions_of_bonding": 3, "is_polar": false, "nearest_neighbours_Å": {"B–B": 1.82, "Ti–B": 2.37, "W–B": 2.47}, "neighbours": {"Ti": "6 B at 2.37 Å, 5 W (4 at 2.80 and 1 at 3.16 Å) and 6 Ti (2 at 2.96, 2 at 3.09 and 2 at 3.22 Å)", "W": "1 B at 2.47 Å, 8 W (4 at 2.67, 2 at 3.09 and 2 at 3.22 Å) and 5 Ti (4 at 2.80 and 1 at 3.16 Å)", "B": "2 B at 1.82 Å (116° apart), 6 Ti at 2.37 Å and 1 W at 2.47 Å"}, "lowest_mixture_of_other_formulas": [{"formula": "Ti3B4", "space_group": "Immm", "share_of_atoms": 0.583, "formation_energy_eV_per_atom": -0.993, "structure_is_from": "the Materials Project"}, {"formula": "TiW4", "space_group": "R-3m", "share_of_atoms": 0.417, "formation_energy_eV_per_atom": -0.085, "structure_is_from": "our own calculations"}], "energy_above_that_mixture_meV_per_atom": 7}, "structure": {"cell": {"a": 3.221, "b": 14.758, "c": 3.094}, "sites": [["Ti", "4c", 0, 0.0854, 0.25], ["W", "4c", 0, 0.2998, 0.25], ["B", "4c", 0, 0.4675, 0.25]], "relaxed_in": "r²SCAN", "before_relaxation": {"source": "a calculated one from the Alexandria database", "space_group": "Cmcm", "cell": {"a": 3.22, "b": 14.856, "c": 3.106}, "sites": [["Ti", "4c", 0, 0.0849, 0.25], ["W", "4c", 0, 0.3003, 0.25], ["B", "4c", 0, 0.4677, 0.25]]}}, "notes_on_the_results": {"notes": ["The relaxed crystal is itself among the listed phases, one from Alexandria.", "No lower state came from starting with parallel or opposed spins."]}, "run_times": {"relaxation_and_ground_state": ["The learned potential PET-MAD, first guess at the structure, which DFT may not use (6 atoms): 11 s on 4 vCPUs (AMD EPYC).", "r²SCAN single point, 11 runs: from 5 s (6 atoms, 128 k-points, spin-polarised) to 38 s (12 atoms, 240 k-points, spin-polarised, light settings) on 4 vCPUs, summing to 2.7 min.", "r²SCAN relaxation, 2 runs (6 atoms): 14 s (560 k-points, 7 steps) and 15 s (1,200 k-points, 6 steps) on 4 vCPUs (AMD EPYC).", "r²SCAN single point with band energies (6 atoms, 576 k-points, bands at 456 k-points): 30 s on 4 vCPUs (Intel Xeon Platinum 8259CL).", "r²SCAN single point with density of states (6 atoms, 240 k-points, 1,920-point k-mesh for the density of states): 8 s on 4 vCPUs (Intel Xeon 6975P-C).", "r²SCAN+SOC single point with density of states (6 atoms, 240 k-points, 1,920-point k-mesh for the density of states): 24 s on 4 vCPUs (Intel Xeon 6975P-C).", "Together these used 17 vCPU-minutes."]}}